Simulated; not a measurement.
{"formula": "YSnF7", "space_group": "P2_1/c", "property": "point defect", "of": {"defect": "Y on Sn's site"}, "method": {"name": "DD-RSH-CAM supercell at one k-point, with the atoms held where r²SCAN left them after a search in PBEsol, and corrected for its size", "program": "VASP 6.6.1, with our DFT code for the band gap and the permittivities, and pydefect 0.10.1 for the correction"}, "notes": ["Charges from +1 to −1 were calculated, in a supercell of 72 atoms whose images lie 10.5 Å apart. There, at one mean-value k-point, away from Γ, VASP relaxed nine defect structures with PBEsol, and then, with r²SCAN, the best at each charge that the defect held. A relaxation stops, often at its first step in the second functional, once it is predicted to gain under 4 meV more in the first or 8 meV in the second, and that gain is counted. One that runs out of steps may have up to 50 meV left. The size correction (after Kumagai and Oba) uses a static permittivity of 5.8 to 6.6 by axis.", "VASP then ran DD-RSH-CAM on three of the defect's structures and on the perfect cell, with the atoms held. Those are the states that were stable in r²SCAN or might become so, and the hybrid hasn't tested any other charge. The valence-band top is the perfect cell's highest level, moved by r²SCAN's step from its k-point to the true top, and the gap of 12.0 eV is DD-RSH-CAM's by our DFT code. These values leave out spin–orbit coupling, which hardly changes the ground state's gap. DD-RSH-CAM's share of exact exchange falls from 100% at short range to 46% at long range, which is the inverse of the crystal's electronic permittivity, and is half way between at 0.3 Å.", "Only the nearest neighbours are listed, so longer bonds may be left out.", "In our tests on seven alkali halides, DD-RSH-CAM's gap was within 0.45 eV of the measured one in five, and 0.8 and 1.3 eV too wide in the two fluorides. So this gap may be too wide, and levels may lie nearer one edge or both than is given.", "The remaining notes are on the crystal's structure and ground state.", "The gap of a halide in r²SCAN is typically 25 to 35% too narrow, by our tests."], "caution": "Some of these results are doubtful; see the notes after them.", "structure": {"cell": {"a": 8.868, "b": 5.563, "c": 11.966, "beta": 117.62}, "sites": [["Y", "4e", 0.1866, 0.2416, 0.2654], ["Sn", "4e", 0.2719, 0.7433, 0.0431], ["F", "4e", 0.0226, 0.7415, 0.9462], ["F", "4e", 0.0327, 0.5864, 0.7332], ["F", "4e", 0.2558, 0.5448, 0.1741], ["F", "4e", 0.2723, 0.0252, 0.1426], ["F", "4e", 0.2782, 0.055, 0.4553], ["F", "4e", 0.2908, 0.5492, 0.4171], ["F", "4e", 0.479, 0.2268, 0.3605]], "relaxed_in": "r²SCAN", "starting_structure": "a calculated one from the Materials Project"}, "values": {"host_band_gap_eV": 12.0, "stable_charges": [0, -1], "further_charges_may_be_stable": true, "transition_levels": [{"charges": "0/-1", "above_valence_band_eV": 4.46, "below_conduction_band_eV": 7.55}]}, "ground_state": {"method": "r²SCAN", "program": "our DFT code", "energy_above_hull_meV_per_atom": 0, "magnetic_order": "none"}, "notes_on_the_results": {"notes": ["As the Fermi level rises through the gap, the defect's charge goes from 0 to −1. (0/−1) lies 4.46 eV above the valence-band top and 7.55 eV below the conduction-band bottom. No positive state was found to be stable in the gap (but no starting structure put a second hole into the first one's distortion).", "Counting from the valence-band top, the study from r²SCAN's energies, in HSE06's gap of 7.7 eV, has (0/−1) at 3.00 eV. That puts (0/−1) 4.67 eV below HSE06's conduction-band bottom. That study's energy at a charge of 0 isn't plain r²SCAN's, whose self-interaction tends to spread a carrier. The trapped hole's energy is taken from its orbital, as calculated in the same structure without that carrier.", "At a charge of −1, it has 6 F at 2.15 Å, where Sn had 6 F at 1.97 Å. At a charge of 0, with one unpaired electron and 96% of the atoms' spin on two F, it has 6 F at 2.08 to 2.29 Å, where Sn had 6 F at 1.97 Å.", "At a charge of 0, DD-RSH-CAM leaves a force of 1.1 eV/Å, net of any in the perfect cell, on an atom, so that state might gain up to some tenths of an eV by relaxing. With self-interaction taken out, the study in r²SCAN traps a hole 3.00 eV from the valence-band top, at a charge of 0. Methods can differ by half an eV or more on such a carrier, even on one structure."], "on_the_method": {"known_error": "This sort of defect wasn't checked systematically, but donors' levels deeper than 0.1 eV were 0.4 eV from measured ones on average, and anion vacancies' 0.2 eV."}}, "run_times": {"this_property": ["Our DFT code, r²SCAN DFPT permittivity and Born charges with their ground state (36 atoms, 24 k-points, further k-points of its own for the field's response): 40 s on 16 vCPUs (AMD EPYC).", "Our DFT code, RPA@r²SCAN dielectric matrix at one q-point with its ground state (36 atoms, 2 k-points, 2,182 empty bands, 100 eV screening cutoff): 4.5 min on 16 vCPUs (Intel Xeon).", "Our DFT code, DD-RSH-CAM single point (36 atoms, 12 k-points): 2.3 min on 16 vCPUs (Intel Xeon).", "Our DFT code, r²SCAN single point (36 atoms, 24 k-points): 19 s on 4 vCPUs (Intel Xeon).", "Our DFT code, HSE06 single point (36 atoms, 12 k-points): 1.7 min on 16 vCPUs (Intel Xeon).", "Our DFT code, r²SCAN single point with band energies (36 atoms, 48 k-points, bands at 4 k-points): 18 s on 16 vCPUs (Intel Xeon).", "Our DFT code, r²SCAN DFPT Γ-point phonons, permittivity and Born charges with their ground state (36 atoms, 24 k-points, further k-points of its own for the field's response): 2.0 min on 16 vCPUs (AMD EPYC).", "pydefect, finite-size charge corrections, 17 runs: 2 to 3 s each on 4 vCPUs, summing to 45 s.", "Its runs, timed or not, include those on the perfect crystal, and the semilocal search for the defect's structures."]}}